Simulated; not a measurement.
{"formula": "SbBrO2F6", "space_group": "P2/c", "property": "effective masses", "method": {"name": "r²SCAN+rVV10 without spin–orbit coupling or phonons, as the bare bands' conductivity masses, averaged over each edge's carriers at 300 K", "program": "The DFT code and BoltzTraP2 26.3.1"}, "notes": ["A carrier's mass is the harmonic mean over directions.", "The distance to the next band is the least at one k-point, among the states within 0.1 eV of the edge.", "Values are capped at 50 mₑ. A heavier mass is only rough, and the interpolation's noise can make it far too light.", "Coordinates of k are in the reciprocal axes of the conventional cell.", "The remaining notes are on the crystal's structure and ground state.", "In a crystal of molecules, the gap in r²SCAN+rVV10 was typically 35 to 45% narrower than by G₀W₀ in our tests."], "caution": "Some of these results are doubtful; see the notes after them.", "structure": {"cell": {"a": 7.094, "b": 5.742, "c": 9.725, "beta": 132.84}, "sites": [["Sb", "2e", 0, 0.0198, 0.25], ["Br", "2f", 0.5, 0.6391, 0.25], ["O", "4g", 0.3569, 0.4833, 0.0673], ["F", "4g", 0.1451, 0.2426, 0.2044], ["F", "4g", 0.1395, 0.2265, 0.7083], ["F", "4g", 0.301, 0.0129, 0.5086]], "relaxed_in": "r²SCAN+rVV10", "starting_structure": "a measured one from the Crystallography Open Database"}, "values": {"electron_mass_mₑ": 2.8, "electron_masses_by_direction_mₑ": {"at 8° from a": 1.2, "at 8° from the normal to the ab plane": 5.3, "along b": "over 50"}, "electron_density_of_states_mass_mₑ": 5.1, "effective_density_of_conduction_states_at_300_K_per_cm3": 2.8e+20, "conduction_bottom_at": "zone-boundary point k = (0.5, 0, 0)", "distance_to_the_next_conduction_band_eV": 0.09, "hole_mass_mₑ": 11, "hole_masses_by_direction_mₑ": {"at 2° from a": 5.7, "along b": 14, "at 2° from the normal to the ab plane": "over 50"}, "hole_density_of_states_mass_mₑ": 15, "effective_density_of_valence_states_at_300_K_per_cm3": 1.5e+21, "valence_top_at": "zone-boundary point k = (0.5, 0.5, 0)", "distance_to_the_next_valence_band_eV": 0.0}, "ground_state": {"method": "r²SCAN+rVV10", "program": "dft", "energy_above_hull_meV_per_atom": 53, "magnetic_order": "none"}, "notes_on_the_results": {"notes": ["Electrons, whose edge lies at the zone-boundary point k = (0.5, 0, 0): 1.16 mₑ at 8° from a, 5.29 at 8° from the normal to the ab plane and 100 along b, with a harmonic mean of 2.82. Their density-of-states mass, with all bands and valleys, is 5.05 mₑ. At the edge's own wavevector, the next band lies 0.30 eV higher. Among the states within 0.1 eV of the edge, that vertical distance falls to about 0.09 eV.", "Holes, whose edge lies at the zone-boundary point k = (0.5, 0.5, 0): 5.73 mₑ at 2° from a, 13.9 along b and 64 at 2° from the normal to the ab plane, with a harmonic mean of 11.4. Their density-of-states mass, with all bands and valleys, is 15.0 mₑ. At the edge's own wavevector, the next band lies 0.02 eV lower. Among the states within 0.1 eV of the edge, that vertical distance falls to zero.", "The remaining notes are on the crystal's structure and ground state.", "Its volume ends 5% smaller than in the measured structure from which it began. The calculation leaves out thermal and zero-point expansion."], "on_the_method": {"known_error": "We have no test on crystals of molecules or on bands as narrow as its holes', whose masses depend strongly on the functional, and whose real carriers often hop as small polarons."}}, "run_times": {"this_property": ["r²SCAN+rVV10 single point with band energies, 5 runs (20 atoms, 36 k-points): from 11 s (bands at 56 k-points) to 27 s (bands at 320 k-points) on 16 vCPUs (AMD EPYC), summing to 90 s.", "BoltzTraP2, band interpolation and Boltzmann transport (20 atoms, 7 bands, 531 irreducible k-points): 9 s on 4 vCPUs (Intel Xeon).", "Together these used 25 vCPU-minutes."]}}